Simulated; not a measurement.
{"formula": "InN", "space_group": "F-43m", "property": "point defect", "of": {"defect": "Si on N's site"}, "method": {"name": "HSE06 supercell at one k-point, with the atoms held where r²SCAN left them after a search in PBEsol, and corrected for its size", "program": "VASP 6.6.1, with our DFT code for the band gap and the permittivities, and pydefect 0.10.1 for the correction", "known_error": "Only two deep acceptors' levels were checked, which were 0.06 and 0.13 eV deeper than measured; those tests had no host whose gap r²SCAN closes."}, "notes": ["Charges from +3 to −1 were calculated, in a supercell of 54 atoms whose images lie 10.6 Å apart. There, at one mean-value k-point, away from Γ, VASP relaxed 18 defect structures with PBEsol, and then, with r²SCAN, the best at each charge that the defect held. A relaxation stops, often at its first step in the second functional, once it is predicted to gain under 4 meV more in the first or 8 meV in the second, and that gain is counted. One that runs out of steps may have up to 50 meV left. The size correction (after Kumagai and Oba) uses a static permittivity of 12.7, from our DFT code's perturbation theory with r²SCAN. That functional gives this crystal next to no gap, so the permittivity is a rough one, from a coarse k-mesh that avoids the points of high symmetry, and with the response to a field in HSE06.", "A shallow level's depth isn't the hybrid's own, since the model takes its mass and permittivity from the study in r²SCAN."], "caution": "Some of these results are doubtful; see the notes after them.", "structure": {"cell": {"a": 4.999}, "sites": [["In", "4a", 0, 0, 0], ["N", "4c", 0.25, 0.25, 0.25]], "relaxed_in": "r²SCAN", "starting_structure": "a calculated one from the Open Quantum Materials Database"}, "values": {"host_band_gap_eV": 0.47, "stable_charges": [3, 2, 1, 0], "further_charges_may_be_stable": true, "transition_levels": [{"charges": "+3/+2", "above_valence_band_eV": 0.42, "below_conduction_band_eV": 0.05, "kind": "shallow donor"}, {"charges": "+2/+1", "above_valence_band_eV": 0.45, "below_conduction_band_eV": 0.02, "kind": "shallow donor"}, {"charges": "+1/0", "above_valence_band_eV": 0.47, "below_conduction_band_eV": 0.0, "kind": "shallow donor"}]}, "ground_state": {"method": "r²SCAN", "program": "our DFT code", "energy_above_hull_meV_per_atom": 13, "magnetic_order": "none"}, "notes_on_the_results": {"notes": ["VASP then ran HSE06 on two of the defect's structures and on the perfect cell, with the atoms held. Those are the states that were stable in r²SCAN or might become so, and the hybrid hasn't tested any other charge. The valence-band top is the perfect cell's highest level, moved by r²SCAN's step from its k-point to the true top, and the gap of 0.5 eV is HSE06's by our DFT code.", "As the Fermi level rises through the gap, the defect's charge goes from +3 to +2, then +1, then 0. (+3/+2) is shallow: no deeper state of its electron was found, and a hydrogen-like model with a calculated band mass of 0.065 free-electron masses binds it by roughly 0.05 eV. (+2/+1) is shallow: no deeper state of its electron was found, and a hydrogen-like model with a calculated band mass of 0.065 free-electron masses binds it by roughly 0.022 eV. (+1/0) is shallow: no deeper state of its electron was found, and a hydrogen-like model with a calculated band mass of 0.065 free-electron masses binds it by under 0.01 eV. No negative state was found to be stable in the gap.", "Counting from the valence-band top, the study from r²SCAN's energies, in the same gap, has (+3/+2) shallow, about 0.05 eV from the conduction-band bottom by a hydrogen-like model; (+2/+1) shallow, about 0.022 eV from the conduction-band bottom by a hydrogen-like model; (+1/0) shallow, under 0.01 eV from the conduction-band bottom by a hydrogen-like model.", "At a charge of +3, it has 3 N at 1.77 Å, where N had 4 In at 2.16 Å (of which 4 In are now 2.67 to 4.52 Å away), and lies 2.3 Å off the site.", "No charge more positive than +3 was calculated, though it may reach one, so a level may be missing. At a charge of +3 it has moved so far that it is really an interstitial beside a vacancy. With so narrow a gap in r²SCAN the bands are far from parabolic, so the band mass is rough, and so is a shallow level's depth. Only the nearest neighbours are listed, so longer bonds may be left out.", "In r²SCAN the crystal's bands meet or nearly do, so its step to the valence-band top is rough.", "The remaining notes are on the crystal's structure and ground state.", "The crystal lies 13 meV per atom above another structure of this formula, a measured one (COD 1010169) in space group P6_3mc.", "The ground state's bands, in r²SCAN, touch or overlap only slightly, and that functional can close a real gap."]}, "run_times": {"this_property": ["Our DFT code, r²SCAN single point, 2 runs (2 atoms): 3 s (7×7×7 k-mesh) and 6 s (19×19×19 k-mesh) on 4 vCPUs (AMD EPYC).", "Our DFT code, HSE06 single point (2 atoms, 8×8×8 k-mesh): 4 s on 16 vCPUs (AMD EPYC).", "Our DFT code, HSE06 single point with band energies (2 atoms, 8×8×8 k-mesh, bands at 2 k-points): 9 s on 16 vCPUs (AMD EPYC).", "Our DFT code, r²SCAN single point with band energies (2 atoms, 8×8×8 k-mesh, bands at 4 k-points): 4 s on 4 vCPUs (AMD EPYC).", "Our DFT code, r²SCAN DFPT permittivity and Born charges with their ground state, stopped by an error (2 atoms, 6×6×6 k-mesh): 2 s on 16 vCPUs (AMD EPYC).", "Our DFT code, HSE06 DFPT permittivity and Born charges with their ground state (2 atoms, 6×6×6 k-mesh): 2.7 min on 16 vCPUs (Intel Xeon).", "Our DFT code, r²SCAN DFPT Γ-point phonons with their ground state (2 atoms, 6×6×6 k-mesh): 13 s on 4 vCPUs (AMD EPYC).", "pydefect, finite-size charge corrections, 21 runs: 2 s each on 4 vCPUs (AMD EPYC), summing to 42 s.", "Its runs, timed or not, include those on the perfect crystal, and the semilocal search for the defect's structures."]}}